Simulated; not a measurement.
{"formula": "Ba2Pt4AuAs3", "space_group": "P-4m2", "property": "orbital make-up of the electronic states", "method": {"name": "r²SCAN, with Löwdin's projections of the states", "program": "our DFT code", "known_error": "In our tests on 61 crystals, our DFT code and VASP agreed within 0.05 eV on a centre and 1 point on a share nine times in ten, but another choice of orbitals often changes a share by 10 to 60% of itself, and typically moves a centre by 0.1 eV, or by 0.3 for an early metal's d and 0.7 for a metal's p."}, "notes": ["Our DFT code projects the states on free atoms' orbitals, made orthogonal by Löwdin's method, and our own script averages over energy, so counts and shares are approximate.", "A shell's centre is the mean energy of the middle 80% of its filled states, over all its element's atoms, and its marks are the means around their 10% and 90% points. Its count includes its share of the bonds, so a formally empty shell has one too.", "Energies are from the Fermi level, and states are counted down to −12 eV, or −17 for Ba 5p, As 4s and As 4p. A shell may have gaps between its marks, so its centre is a mean and needn't be a level. Weight in a distant band can pull a mark far out, and the centre too.", "Densities of states are of both spins, and are converged to about 5%, except beside narrow peaks and in dips. Those at the Fermi level are averaged over about 0.1 eV, so beside a steep edge they take in its tail.", "The rest of the states lies in shells that aren't named, such as most elements' outer s, or in no orbital, as between the atoms. Most metals' empty p shells aren't projected on, so their neighbours' counts and shares take in part of that weight.", "The empty d shell of Ba is projected on for the shares, and not for the counts.", "The d shell of Ba is wide enough to take in part of the neighbours' states, so its weight at the Fermi level can be too high.", "These states are calculated without spin–orbit coupling, which would split Au 5d, Ba 5p and Pt 5d."], "values": {"filled_shells": {"Ba 5p": {"electrons_per_atom": 6.0, "centre_eV": -13.17, "lower_mark_eV": -13.6, "upper_mark_eV": -11.5}, "Pt 5d": {"electrons_per_atom": 9.1, "centre_eV": -3.22, "lower_mark_eV": -5.3, "upper_mark_eV": -1.3}, "Au 5d": {"electrons_per_atom": 9.7, "centre_eV": -4.33, "lower_mark_eV": -5.5, "upper_mark_eV": -1.8}, "As 4s": {"electrons_per_atom": 1.7, "centre_eV": -11.54, "lower_mark_eV": -13.2, "upper_mark_eV": -5.3}, "As 4p": {"electrons_per_atom": 3.7, "centre_eV": -4.04, "lower_mark_eV": -6.3, "upper_mark_eV": -0.7}}, "states_at_the_fermi_level_per_eV_per_atom": 0.43, "mean_states_per_eV_per_atom_in_ranges_from_the_fermi_level": {"−1.5 to 0 eV": 0.59, "−0.3 to 0 eV": 0.44, "0 to 0.3 eV": 0.55, "0 to 1.5 eV": 0.38}, "shares_at_the_fermi_level_percent": {"Pt 5d": 37, "As 4p": 31, "Ba 5d": 15, "As 4s": 3, "Au 5d": 3, "the rest": 12}, "states_at_the_fermi_level_per_eV_per_atom_of_its_element": {"Ba 5d": 0.33, "Pt 5d": 0.39, "Au 5d": 0.11, "As 4s": 0.042, "As 4p": 0.44}}, "structure": {"cell": {"a": 4.618, "c": 10.028}, "sites": [["Ba", "2g", 0, 0.5, 0.2541], ["Pt", "1a", 0, 0, 0], ["Pt", "1b", 0.5, 0.5, 0], ["Pt", "2g", 0, 0.5, 0.6332], ["Au", "1c", 0.5, 0.5, 0.5], ["As", "1d", 0, 0, 0.5], ["As", "2g", 0, 0.5, 0.8815]], "relaxed_in": "r²SCAN", "starting_structure": "a calculated one from the Alexandria database"}, "ground_state": {"method": "r²SCAN", "program": "our DFT code", "energy_above_hull_meV_per_atom": 111, "magnetic_order": "none"}, "notes_on_the_results": {"notes": ["Within 1.5 eV of the Fermi level the density of states, per eV and atom and averaged over about 0.1 eV, is highest (0.78) at −1.05 eV. Within 1.5 eV of the Fermi level it is lowest (0.28) at +1.35 eV."]}, "run_times": {"this_property": ["Our DFT code, r²SCAN single point with density of states, 2 runs (10 atoms, 256 k-points, 1,372-point k-mesh for the density of states): 26 to 45 s each on 16 vCPUs.", "Of these, the runs added for the analysis of the shells (methods run: r²SCAN) used 12 vCPU-minutes.", "Of these, the runs added for the analysis of the Fermi level (methods run: r²SCAN) used 6.9 vCPU-minutes.", "A calculation may also rest on runs that weren't added for it."]}}